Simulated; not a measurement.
{"formula": "Cu4SnP10", "space_group": "R3m", "property": "band gap", "method": {"name": "HSE06, without phonons or spin–orbit coupling, but for the values that name the coupling", "program": "dft", "known_error": "In our tests on 80 compounds of Cu or Ag, HSE06 missed the measured gap by 0.35 eV on average, and was usually too narrow."}, "notes": ["The change that spin–orbit coupling makes to the gap is from HSE06 made self-consistent with it.", "Coordinates of k are in the reciprocal axes of the conventional cell."], "structure": {"cell": {"a": 7.276, "c": 17.762}, "sites": [["Cu", "3a", 0, 0, 0], ["Cu", "9b", 0.1632, 0.8368, 0.2067], ["Sn", "3a", 0, 0, 0.4279], ["P", "3a", 0, 0, 0.873], ["P", "9b", 0.1631, 0.8369, 0.832], ["P", "9b", 0.1647, 0.8353, 0.7092], ["P", "9b", 0.1713, 0.8287, 0.3326]], "relaxed_in": "r²SCAN", "starting_structure": "a calculated one from the Materials Project"}, "values": {"band_gap_eV": 1.04, "gap_type": "indirect", "valence_top_at": "Γ", "conduction_bottom_at": "zone-boundary point k = (0, 0, 1.5)", "least_direct_gap_eV": 1.5, "least_direct_gap_at": "zone-boundary point k = (0.5, 0, 0.5)", "band_gap_with_spin_orbit_eV": 1.04, "least_direct_gap_with_spin_orbit_eV": 1.49}, "ground_state": {"method": "r²SCAN", "program": "dft", "energy_above_hull_meV_per_atom": 0, "band_gap_eV": 0.59, "band_gap_with_spin_orbit_eV": 0.59, "magnetic_order": "none"}, "run_times": {"this_property": ["HSE06 single point with band energies, 2 runs (15 atoms, bands at 2 k-points): 22 s (16 k-points) and 54 s (4×4×4 k-mesh) on 16 vCPUs (AMD EPYC).", "HSE06+SOC single point with band energies (15 atoms, 16 k-points, bands at 2 k-points): 2.6 min on 16 vCPUs (AMD EPYC).", "Together these used 63 vCPU-minutes."]}}